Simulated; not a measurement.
{"formula": "LiBC4N4", "space_group": "P-43m", "property": "vacancy", "of": {"defect": "N vacancy", "charge": 0}, "method": {"name": "r²SCAN supercell, relaxed in a fixed cell", "program": "dft", "known_error": "In 25 pure metals the vacancy's energy was 0.3 eV from the measured one on average and up to 1.1 eV off, and five vacancies other than O's in compounds with a gap were 0.2 to 1.1 eV too low; no alloy or metallic compound was checked, and of magnetic compounds only two oxides, whose O vacancies were 0.3 and 0.9 eV too high."}, "notes": ["It is in a supercell of 80 atoms that repeats every 11.0 Å.", "Only the neutral defect was calculated, though in a crystal with a gap a charged one may cost less.", "The remaining notes are on the crystal's structure and ground state.", "The gap in r²SCAN is typically 20 to 30% too narrow, by our tests."], "caution": "Some of these results are doubtful; see the notes after them.", "structure": {"cell": {"a": 5.491}, "sites": [["Li", "1a", 0, 0, 0], ["B", "1b", 0.5, 0.5, 0.5], ["C", "4e", 0.3334, 0.3334, 0.3334], ["N", "4e", 0.2125, 0.2125, 0.2125]], "relaxed_in": "r²SCAN", "starting_structure": "a measured one from the Crystallography Open Database"}, "values": {"formation_energy_with_its_atom_put_in_its_element_eV": 5.77, "the_same_with_no_atom_moved_eV": 5.91, "element_as": "N₂ molecules", "change_of_net_moment_muB": 1.0}, "ground_state": {"method": "r²SCAN", "program": "dft", "energy_above_hull_meV_per_atom": 442, "magnetic_order": "none"}, "notes_on_the_results": {"notes": ["Relaxing moves the nearest atom, C, by 0.30 Å inwards. The only distance that shortens by 0.4 Å or more, to under 3.6 Å, is C–Li, from 3.17 to 2.44 Å.", "The crystal's gap in r²SCAN is 6.87 eV, and the vacancy leaves 1.0 electrons in it, about 1.4 eV above the valence band, and 1.0 electrons in it, about 1.7 eV above the valence band, and 1.0 electrons in it, about 2.9 eV above the valence band, and 1.0 empty states in it, about 2.9 eV above the valence band, and 2.0 empty states in it, about 5.1 eV above the valence band.", "A learned potential (PET-OMat) gave DFT its first guess, and found no other low minimum by pushing the atoms around this vacancy. From the undistorted crystal, DFT reached the same energy.", "The crystal lies above a mixture that has elemental N, so N's chemical potential in it may be above the element's, which would raise the energy by as much."]}, "run_times": {"this_property": ["The learned potential PET-OMat, relaxations of a supercell with a vacancy (79 atoms, 1 defect position): 4.0 min on 16 vCPUs (AMD EPYC).", "r²SCAN relaxation in a fixed cell, 5 runs (4 k-points): from 7 s (79 atoms, 5 steps) to 24 s (80 atoms, 6 steps) on 16 vCPUs, summing to 71 s.", "r²SCAN single point, 7 runs: from 8 s (79 atoms, 4 k-points, spin-polarised) to 43 s (79 atoms, 3×3×3 k-mesh, spin-polarised) on 16 vCPUs, summing to 1.8 min.", "r²SCAN single point, 2 runs (10 atoms): 7 s (32 k-points) and 12 s (6×6×6 k-mesh) on 4 vCPUs (Intel Xeon).", "Together these used 1.9 vCPU-hours.", "Its runs, timed or not, include those on the perfect crystal, but not any shared ones behind its element's energy."]}}